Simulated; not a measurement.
{"formula": "RhAs3", "space_group": "Im-3", "property": "the elastic constants, and the bulk, shear and Young's moduli", "method": {"name": "small strains, starting from the crystal as relaxed in BEEF-vdW", "program": "VASP 6.6.1", "run_in": "BEEF-vdW", "as_run": ["VASP strained the relaxed crystal, in BEEF-vdW."], "in_general": "The cell is strained slightly along each independent direction, its atoms are relaxed, and the elastic constants are read from the stresses, in the ground state's own method and magnetic order. The moduli are Hill's means for a dense polycrystal at 0 K. They say how a perfect crystal gives at first, and nothing of when it yields or breaks. Our DFT code, VASP or ABINIT gives the forces and stresses, and our own scripts fit the constants to them. Outside our DFT code they also relax the atoms, and they correct VASP's stress for its cutoff."}, "notes": ["VASP strained the relaxed crystal, in BEEF-vdW."], "values": {"bulk_modulus_in_GPa": 105, "shear_modulus_in_GPa": 69, "Young's_modulus_in_GPa": 169}, "structure": {"cell": {"a": 8.623}, "sites": [["Rh", "8c", 0.25, 0.25, 0.25], ["As", "24g", 0, 0.1459, 0.349]], "relaxed_in": "BEEF-vdW", "starting_structure": "a measured one from the Crystallography Open Database"}, "notes_on_the_results": {"notes": ["Elastic constants in GPa (atoms relaxed under strains of about 2%): C₁₁ = 202, C₁₂ = 56.4, C₄₄ = 66.2.", "A polycrystal, by Hill's mean: bulk modulus 105 GPa, shear modulus 68.8 GPa, Young's modulus 169 GPa, Poisson's ratio 0.23."]}, "run_times": {"this_calculation": ["The learned potential PET-OMat, finite-difference Hessian to precondition DFT's relaxation, 2 runs (16 atoms): 9 to 10 s each on 4 vCPUs (AMD EPYC).", "VASP, BEEF-vdW relaxation in a fixed cell for the elastic constants, 2 runs (16 atoms, 8×8×8 k-mesh, 3 steps): 21 to 29 min each on 32 vCPUs (AMD EPYC).", "Together these used 27 vCPU-hours."]}}